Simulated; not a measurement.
{"formula": "CrRh6Zn5", "space_group": "Cmmm", "property": "magnetic moments under pressure", "method": {"name": "r²SCAN, from cells of slightly less and more volume with the shape and atoms relaxed, at 0 K", "program": "dft", "known_error": "In our tests of r²SCAN on three strongly magnetic metals, the net moment's fall with pressure was within 12% of the measured one in two of them, but three times too small in YFe₂, and in 29 crystals whose d ln m/d ln V was 1 or more, another meta-GGA found no magnetic order in half, and typically differed by a factor of two in the rest."}, "notes": ["The remaining notes are on the crystal's structure and ground state.", "r²SCAN puts the magnetic metals Cr, Fe and Co too low in energy beside many of their compounds, so one that has been made can seem unstable, most of all where that element is among its competing phases.", "r²SCAN can give a metal moments that are too large, or that the real one lacks, and can choose the wrong order."], "values": {"log_moment_slope_with_log_volume": 1.55, "hydrostatic_bulk_modulus_GPa": 197}, "structure": {"cell": {"a": 4.224, "b": 12.649, "c": 5.982}, "sites": [["Cr", "2a", 0, 0, 0], ["Rh", "4l", 0, 0.5, 0.249], ["Rh", "8n", 0, 0.1658, 0.2493], ["Zn", "2d", 0, 0, 0.5], ["Zn", "4i", 0, 0.3337, 0], ["Zn", "4j", 0, 0.3336, 0.5]], "relaxed_in": "r²SCAN", "starting_structure": "a calculated one from the Alexandria database"}, "ground_state": {"method": "r²SCAN", "program": "dft", "energy_above_hull_meV_per_atom": 2, "magnetic_order": "ferromagnetic"}, "notes_on_the_results": {"notes": ["With 2% less and more volume (steps of 0.02 in ln V), and the shape and atoms relaxed, in the same magnetic order, the pressure changes by +4.14 and −3.74 GPa, which is a bulk modulus of 197 GPa. Each 1% of volume changes a by 0.33%, b by 0.34% and c by 0.33%.", "The integral of the spin density's size, which is 0.28 μB per atom, changes by −2.98% when squeezed and by +3.22% when stretched, so d ln m/d ln V is 1.55. The net moment changes by −0.009 and +0.009 μB per formula unit."]}, "run_times": {"this_property": ["r²SCAN relaxation in a fixed cell, 8 runs (12 atoms, 540 k-points, spin-polarised): from 45 s (1 step) to 1.7 min (3 steps) on 16 vCPUs (Intel Xeon), summing to 9.3 min."]}}